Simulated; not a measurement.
{"formula": "MnIr", "space_group": "P4/mmm", "property": "barrier to an atom's migration", "of": {"atom": "Ir", "mechanism": "interstitial", "path": "the easiest"}, "method": {"name": "a search for hops in the learned potential PET-OMat, which gave no path to be calculated in r²SCAN", "program": "UPET 0.3.1 and ASE 3.30", "known_error": "For self-interstitials in our tests, plain r²SCAN was within 0.06 eV of the measured barrier in four pure metals, and 0.8 eV above it in platinum."}, "notes": ["The search ran in the learned potential PET-OMat, in a supercell of 64 atoms that repeats every 10.6 Å, with the crystal's lattice held. The interstitial and its saddles were then relaxed again in a cell of 256 atoms (15.5 Å), whose energies are given.", "Within one search, any second potential only recalculates the energies, with no atom moved, and its figures aren't given here.", "The values leave out spin–orbit coupling.", "The remaining notes are on the crystal's structure and ground state.", "r²SCAN can give a metal moments that are too large, or that the real one lacks, and can choose the wrong order.", "r²SCAN's large moments on Mn made several metals' volumes over 5% too large in our tests."], "values": {"barrier_eV": null}, "structure": {"cell": {"a": 2.739, "c": 3.613}, "sites": [["Mn", "1a", 0, 0, 0], ["Ir", "1d", 0.5, 0.5, 0.5]], "relaxed_in": "r²SCAN", "starting_structure": "a measured one from the Crystallography Open Database"}, "ground_state": {"method": "r²SCAN", "program": "dft", "energy_above_hull_meV_per_atom": 0, "magnetic_order": "antiferromagnetic"}, "notes_on_the_results": {"notes": ["No barrier is given, since in the learned potential PET-OMat the extra Ir takes a site of Mn and pushes that atom out, which would then move on in its place.", "The interstitial can rest in several forms. The lowest turned up only along one of the paths, and is at (0.00, 0.00, 0.00), with 5 Mn at 2.67 to 2.77 Å and 8 Ir at 2.71 to 2.82 Å (1 atom of Mn has moved 2.8 Å). Form A, which is 0.86 eV higher, is at (0.26, 0.26, 0.00), with 3 Mn at 2.21 to 2.40 Å and 6 Ir at 2.45 to 2.79 Å (1 atom of Mn has moved 1.2 Å). Form B, which is 1.39 eV higher, is a pair of Ir atoms 2.30 Å apart that share one Ir site.", "Energies are counted from the interstitial's lowest form. The interstitial's lowest hops are one from form A to form A, of 1.44 Å along a, with its saddle at 1.42 eV in the smaller cell; one from form A to form B, in which 2 atoms move together, by 1.15 and 1.12 Å, at 1.47 eV (1.81 in the smaller cell); one from form A to form A, of 1.94 Å in the ab plane, at 2.41 eV in the smaller cell. A saddle that is given only for the smaller cell couldn't be followed into the larger. Of 7 candidate hops, 3 were followed to a saddle.", "As the potential relaxes them, without DFT, the hops that it followed to a saddle cross the crystal in all three directions at 1.47 eV, which fails a check and may be far off. That figure doesn't count as a value. Halfway along, and roughly relaxed by the potential in the smaller cell, one hop whose saddle wasn't reached lies at 1.55 eV. The search broke down there, so that is no result. Every barrier, place, length and energy here, but the perfect crystal's, comes from structures that the learned potential relaxed and DFT didn't."]}, "run_times": {"this_property": ["The learned potential PET-OMat, relaxations and nudged elastic bands for an interstitial's hops (65 atoms, at least 3 paths, minima and saddles relaxed again with 257 atoms): 4.5 min on 16 vCPUs (Intel Xeon)."]}}